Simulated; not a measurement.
{"formula": "Cs2HgSe2", "space_group": "Pbam", "property": "relaxed structure and ground state", "method": {"name": "PBE0", "program": "dft", "in_general": "The crystal is relaxed with density functional theory in a plane-wave PAW code, using PBE0, a hybrid functional with a quarter of exact exchange, with spin. DFT starts from a learned potential's guess (PET-MAD or PET-OMat) where that lies near the starting structure, and from the starting structure too where the guess goes far. A few collinear magnetic orders are tried wherever a moment survives, and the relaxation keeps the starting symmetry unless such an order lowers it. All this is at 0 K, for perfectly ordered crystals, without zero-point energy, spin–orbit coupling, a Hubbard U or long-range dispersion forces. Here r²SCAN relaxes each crystal first and searches its magnetic orders. PBE0 then relaxes it again on a coarser k-mesh, and its energy is corrected to the usual mesh by the change that r²SCAN shows between the two. In HSE06, where we tested it, that leaves an error of about 2 meV per atom in an insulator, and up to 20 in a metal. Where both functionals give a crystal no moments and a gap of over 0.15 eV, and r²SCAN shows that the coarser mesh displaces its structure, that is corrected in the same way.", "caveats": ["Here k is in the reciprocal axes of the conventional cell. PBE0 is meant for wide gaps. In our tests, those that it put under 5 eV were 0.5 eV too wide on average, though ZnO's and AgCl's were a little too narrow."]}, "structure": {"cell": {"a": 8.384, "b": 10.568, "c": 4.819}, "sites": [["Cs", "4g", 0.1097, 0.3351, 0], ["Hg", "2b", 0, 0, 0.5], ["Se", "4h", 0.2357, 0.5946, 0.5]], "relaxed_in": "PBE0", "starting_structure": "a measured one from the Crystallography Open Database", "before_relaxation": {"space_group": "Pbam", "cell": {"a": 8.185, "b": 10.33, "c": 4.711}, "sites": [["Cs", "4g", 0.1078, 0.3331, 0], ["Hg", "2b", 0, 0, 0.5], ["Se", "4h", 0.2302, 0.5944, 0.5]]}}, "values": {"volume_Å3_per_atom": 42.7, "density_g_per_cm3": 4.86, "formation_energy_eV_per_atom": -1.014, "band_gap_eV": 3.46, "least_direct_gap_eV": 3.49, "magnetic_order": "none"}, "measured": ["Measured at 100 K: a = 8.185 Å, b = 10.330 Å and c = 4.711 Å (Donsbach and Dehnen, Inorganic Chemistry Frontiers, 2016; COD 4349600). The relaxed volume is 7.2% larger. In the measured cell, the relaxed fractional coordinates put every atom within 0.05 Å of its measured place."], "notes_on_the_results": {"notes": ["Relaxed Cs₂HgSe₂: space group Pbam, 10 atoms in the primitive cell, 42.70 Å³ per atom, 4.86 g/cm³", "Neighbours: Cs has 6 Se (2 at 3.73, 2 at 3.80 and 2 at 3.84 Å) [CsSe₆ trigonal prism]. Hg has 2 Se at 2.43 Å (180° apart). Se has 1 Hg at 2.43 Å and 6 Cs (2 at 3.73, 2 at 3.80 and 2 at 3.84 Å). The shortest Cs–Cs distance is 3.94 Å.", "Formation energy: −1.014 eV per atom, from bcc Cs (space group Im-3m), bcc Hg (space group Im-3m; PBE0 puts this form 18 meV per atom lower than α-Hg) and trigonal Se (space group P3_121).", "Magnetism: no moments.", "r²SCAN had relaxed the crystal to 41.80 Å³ per atom.", "Band gap (PBE0): 3.46 eV, indirect, from the zone-boundary point k = (0.5, 0, 0) to Γ. The least direct gap is 3.49 eV, at Γ. On this structure r²SCAN's gap is 2.25 eV, and its least direct gap is 2.28 eV. Here k is in the reciprocal axes of the conventional cell. PBE0 is meant for wide gaps. In our tests, those that it put under 5 eV were 0.5 eV too wide on average, though ZnO's and AgCl's were a little too narrow."]}, "run_times": {"this_calculation": ["r²SCAN single point, 3 runs (10 atoms): from 7 s (16 k-points) to 16 s (45 k-points, spin-polarised) on 4 vCPUs (AMD EPYC), summing to 35 s.", "r²SCAN relaxation (10 atoms, 45 k-points, 6 steps): 17 s on 4 vCPUs (AMD EPYC).", "r²SCAN relaxation (10 atoms, 96 k-points, 2 steps): 20 s on 16 vCPUs (Intel Xeon).", "PBE0 relaxation (10 atoms, 16 k-points, 5 steps): 1.7 min on 16 vCPUs (Intel Xeon).", "r²SCAN single point with band energies (10 atoms, 24 k-points, bands at 62 k-points): 19 s on 16 vCPUs (Intel Xeon).", "r²SCAN single point with band energies (10 atoms, 24 k-points, bands at 15 k-points): 10 s on 4 vCPUs (AMD EPYC).", "PBE0 single point with band energies (10 atoms, 45 k-points, bands at 3 k-points): 76 s on 16 vCPUs (Intel Xeon).", "Together these used 62 vCPU-minutes."]}}